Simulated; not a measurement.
{"formula": "TiAg", "space_group": "P4/nmm", "property": "relaxed structure and ground state", "method": {"name": "SCAN", "program": "VASP 6.6.1", "in_general": "The crystal is relaxed with density functional theory in VASP, a plane-wave PAW code, using SCAN, a meta-GGA functional, with spin. DFT starts from a learned potential's guess (PET-MAD or PET-OMat) where that lies near the starting structure, and from the starting structure too where the guess goes far. A few collinear magnetic orders are tried wherever a moment survives, and the relaxation keeps the starting symmetry unless such an order lowers it. All this is at 0 K, for perfectly ordered crystals, without zero-point energy, spin–orbit coupling, a Hubbard U or long-range dispersion forces. VASP gives the energies, forces and stresses, and our own optimiser moves the atoms and the cell, with the stress corrected for the finite cutoff."}, "values": {"volume_Å3_per_atom": 16.91, "density_g_per_cm3": 7.65, "formation_energy_eV_per_atom": -0.08, "band_gap_eV": 0.0, "magnetic_order": "none"}, "structure": {"origin_choice": 2, "cell": {"a": 2.901, "c": 8.037}, "sites": [["Ti", "2c", 0.25, 0.25, 0.1174], ["Ag", "2c", 0.25, 0.25, 0.6282]], "relaxed_in": "SCAN", "starting_structure": "a calculated one from the Materials Project", "before_relaxation": {"space_group": "P4/nmm", "origin_choice": 2, "cell": {"a": 2.904, "c": 8.133}, "sites": [["Ti", "2c", 0.25, 0.25, 0.1165], ["Ag", "2c", 0.25, 0.25, 0.6267]]}}, "notes_on_the_results": {"notes": ["Relaxed TiAg: space group P4/nmm, 4 atoms in the primitive cell, 16.91 Å³ per atom, 7.65 g/cm³", "Neighbours: Ti has 8 Ti (4 at 2.79 and 4 at 2.90 Å) and 4 Ag at 2.90 Å [cuboctahedron]. Ag has 4 Ti at 2.90 Å and 8 Ag (4 at 2.90 and 4 at 2.91 Å) [cuboctahedron].", "Formation energy: −0.080 eV per atom, from ω-Ti (space group P6/mmm, ferrimagnetic in SCAN, unlike the real metal; SCAN puts this form 27 meV per atom lower than hcp Ti) and fcc Ag (space group Fm-3m).", "Magnetism: no moments. No lower state came from starting with parallel spins.", "Band gap (SCAN): none, so it is a metal. The density of states at the Fermi level, averaged over about 0.1 eV, is 0.29 per eV per atom."]}, "run_times": {"this_calculation": ["VASP, SCAN single point, 3 runs (4 atoms, light settings): from 48 s (324 k-points) to 1.7 min (324 k-points, spin-polarised) on 4 vCPUs (AMD EPYC), summing to 3.7 min.", "The learned potential PET-OMat, finite-difference Hessian to precondition DFT's relaxation, 2 runs (4 atoms): 8 to 9 s each on 4 vCPUs (Intel Xeon).", "VASP, SCAN relaxation (4 atoms, 294 k-points, 5 steps): 4.0 min on 4 vCPUs (AMD EPYC).", "VASP, SCAN relaxation (4 atoms, 1,620 k-points, 5 steps): 4.3 min on 16 vCPUs (Intel Xeon).", "VASP, SCAN single point with band energies (4 atoms, 726 k-points, bands at 164 k-points): 4.6 min on 4 vCPUs (AMD EPYC).", "Together these used 2.0 vCPU-hours."]}}